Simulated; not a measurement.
{"material": "amorphous Co₈₂Hf₁₈", "nominal_atomic_percent": {"Co": 82.0, "Hf": 18.0}, "how_its_cells_were_made": "The learned potential PET-OMat-S 1.0 cooled 4 melts of about 100 atoms (starting temperature 1900 K) at 15 K/ps, with its pressure corrected to DFT's, to 45% of their starting temperature, and then to 300 K in a few ps. VASP, in r²SCAN at one k-point, with collinear spin from a ferromagnetic start, then relaxed each glass's atoms and volume at 0 K. So fast a quench leaves more disorder than a real glass has, and the composition may really crystallise or unmix.", "cell": "Number 1 of 4. One cell's values scatter about the glass's.", "atoms_in_the_cell": {"Co": 82, "Hf": 18}, "structure": {"method": "A learned potential's quench, relaxed in r²SCAN by VASP.", "cubic_cell_side_angstrom": 10.794, "positions_angstrom": {"Co": [[7.97, 7.4, 3.06], [9.99, 3.03, 7.9], [5.13, 1.22, 3.88], [1.93, 9.91, 9.83], [7.2, 8.97, 5.33], [1.94, 5.3, 0.57], [7.74, 6.75, 5.66], [4.29, 8.33, 1.77], [4.9, 0.1, 7.14], [1.55, 2.61, 1.01], [3.86, 3.9, 1.4], [10.46, 10.0, 2.21], [2.04, 6.32, 6.88], [2.01, 7.58, 10.63], [7.51, 5.13, 3.79], [9.71, 6.1, 4.07], [8.47, 7.46, 0.15], [7.17, 4.14, 8.31], [3.14, 5.92, 4.86], [7.77, 2.38, 6.82], [5.05, 6.97, 6.0], [3.64, 8.02, 4.05], [0.45, 9.79, 6.25], [3.76, 0.43, 9.2], [10.42, 9.06, 10.64], [5.8, 6.91, 3.8], [1.47, 1.57, 9.18], [6.63, 0.43, 5.6], [0.62, 0.42, 0.38], [5.69, 2.06, 8.36], [5.25, 2.39, 6.04], [8.2, 9.24, 9.43], [8.42, 9.25, 1.72], [9.67, 3.95, 3.39], [1.41, 9.18, 3.74], [8.63, 5.57, 1.61], [9.03, 0.3, 6.07], [2.35, 8.47, 5.97], [8.07, 2.12, 9.23], [2.24, 7.17, 2.36], [3.3, 1.94, 7.4], [7.06, 5.54, 10.4], [10.12, 2.25, 10.38], [2.83, 3.27, 5.42], [8.92, 8.95, 7.11], [1.04, 7.0, 4.53], [10.73, 5.33, 8.05], [4.03, 8.97, 10.47], [6.36, 7.27, 1.35], [9.14, 4.49, 9.81], [2.18, 5.77, 9.05], [9.75, 2.34, 5.26], [8.42, 0.13, 3.76], [6.04, 6.21, 8.05], [1.92, 9.36, 1.35], [10.51, 4.27, 1.15], [6.14, 4.92, 1.79], [6.26, 7.83, 9.77], [10.24, 6.91, 6.32], [6.48, 9.63, 0.51], [6.33, 1.21, 10.5], [10.66, 6.25, 10.32], [7.16, 0.78, 1.93], [5.75, 3.61, 10.31], [0.8, 1.67, 6.6], [1.75, 3.66, 7.75], [8.74, 0.32, 0.15], [3.23, 2.21, 2.93], [3.51, 10.15, 3.12], [6.47, 8.55, 7.46], [1.6, 0.6, 2.59], [5.74, 10.13, 9.19], [4.77, 9.37, 5.53], [6.51, 4.64, 6.06], [0.03, 0.31, 4.42], [1.08, 2.39, 4.06], [5.55, 2.46, 1.87], [4.15, 6.02, 2.35], [2.19, 10.46, 7.6], [0.73, 3.93, 9.81], [7.48, 0.14, 7.87], [8.8, 4.52, 6.07]], "Hf": [[10.03, 1.72, 2.3], [4.17, 4.68, 7.26], [10.65, 7.33, 1.86], [7.43, 2.57, 4.14], [2.84, 0.55, 5.21], [3.86, 8.22, 8.06], [9.62, 8.73, 4.49], [3.33, 3.13, 9.84], [4.42, 6.09, 10.51], [0.54, 4.47, 5.67], [3.95, 0.53, 0.94], [8.49, 6.66, 8.31], [0.61, 8.05, 8.35], [4.82, 4.15, 4.03], [6.07, 9.58, 3.15], [1.72, 4.63, 2.97], [7.88, 3.17, 0.95], [10.21, 0.2, 8.58]]}}, "density": {"method": "The volume that VASP's r²SCAN gave after the learned potential's quench.", "known_error": "Against 31 measured amorphous metals it was 3% high on average, and its root-mean-square error in a change was 9%.", "g_per_cm3": 10.6}}